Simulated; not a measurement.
{"formula": "Sr2HfZrO6", "space_group": "Fm-3m", "property": "relaxed structure and formation energy", "method": {"name": "r²SCAN", "program": "dft", "known_error": "On oxides and halides in our tests, it missed measured formation enthalpies by 0.07 eV per atom and volumes by 1% on average. Its competing phases and elements may have used any of our builds. Put on one zero, their energies agreed within 0.13 meV per atom in nine of ten, but about one magnetic run in fifty ended in another state."}, "notes": ["The values with spin–orbit coupling rest on a further run, with no atom moved. All the others leave it out.", "The hull is built from a list of measured and predicted phases of these elements, in the same method. Most of those were relaxed by a learned potential and then loosely by DFT, which in a few left the potential's cell as it was.", "In our tests the cohesive energies of 22 transition metals missed by 0.4 eV per atom on average, and a compound carries its elements' errors in proportion.", "The formation energy is relative to fcc Sr (ferromagnetic in r²SCAN, unlike the real metal; the moments lower that metal by about 8 meV per Sr atom), hcp Hf, ω-Zr (lower in r²SCAN than its usual form) and O₂ molecules.", "The relaxed crystal is itself among the listed phases, one from the Materials Project.", "The gap in r²SCAN is typically 20 to 30% too narrow, by our tests."], "caution": "Some of these results are doubtful; see the notes after them.", "values": {"formation_energy_eV_per_atom": -3.577, "energy_above_hull_meV_per_atom": 45, "cohesive_energy_eV_per_atom": 6.85, "band_gap_eV": 4.11, "gap_is_direct": true, "least_direct_gap_eV": 4.11, "density_g_per_cm3": 6.36, "volume_Å3_per_atom": 14.12, "magnetic_order": "none", "formation_energy_with_spin_orbit_eV_per_atom": -3.577, "band_gap_with_spin_orbit_eV": 4.06, "least_direct_gap_with_spin_orbit_eV": 4.06, "dimensions_of_bonding": 3, "is_polar": false, "nearest_neighbours_Å": {"Hf–O": 2.06, "Zr–O": 2.07, "Sr–O": 2.92}, "neighbours": {"Sr": "12 O at 2.92 Å [SrO₁₂ cuboctahedron]", "Hf": "6 O at 2.06 Å [HfO₆ octahedron]", "Zr": "6 O at 2.07 Å [ZrO₆ octahedron]", "O": "1 Hf at 2.06 Å, 1 Zr at 2.07 Å (Hf–O–Zr 180°) and 4 Sr at 2.92 Å"}, "shortest_distances_of_other_pairs_Å": {"Sr–Hf": 3.58, "Sr–Zr": 3.58}, "lowest_mixture_of_other_formulas": [{"formula": "SrHfO3", "space_group": "Pnma", "share_of_atoms": 0.5, "formation_energy_eV_per_atom": -3.652, "structure_is_from": "the Materials Project"}, {"formula": "SrZrO3", "space_group": "Pnma", "share_of_atoms": 0.5, "formation_energy_eV_per_atom": -3.592, "structure_is_from": "the Materials Project"}], "energy_above_that_mixture_meV_per_atom": 45}, "structure": {"cell": {"a": 8.265}, "sites": [["Sr", "8c", 0.25, 0.25, 0.25], ["Hf", "4a", 0, 0, 0], ["Zr", "4b", 0.5, 0.5, 0.5], ["O", "24e", 0.2491, 0, 0]], "relaxed_in": "r²SCAN", "before_relaxation": {"source": "a calculated one from the Materials Project", "space_group": "Fm-3m", "cell": {"a": 8.34}, "sites": [["Sr", "8c", 0.25, 0.25, 0.25], ["Hf", "4a", 0, 0, 0], ["Zr", "4b", 0.5, 0.5, 0.5], ["O", "24e", 0.2481, 0, 0]]}}, "notes_on_the_results": {"notes": ["A learned potential took the relaxation's first steps, and DFT finished it. Its relaxation looked for no distortion of lower symmetry, except any that an order of spins or orbitals brings. A separate calculation of its harmonic phonons, in the same method, gave an imaginary mode. That may mean that the crystal would distort at 0 K. These values are for the structure as given.", "Through its 12 O, Sr shares faces with 6 Sr, 4 Hf and 4 Zr, and corners with 12 Sr. Through its 6 O, Hf shares faces with 8 Sr, and corners with 6 Zr. Through its 6 O, Zr shares faces with 8 Sr, and corners with 6 Hf.", "Another structure of this formula, one from our own calculations in space group P2_1/c, lies 45 meV per atom below the crystal. That structure has a formation energy of −3.622 eV per atom and 13.8 Å³ per atom, and is listed with 20 atoms in its primitive cell. On its own mesh of k-points, that structure's gap is 4.5 eV in r²SCAN.", "No moments survive from a start with parallel spins.", "The band gap is direct, at Γ."]}, "run_times": {"relaxation_and_ground_state": ["The learned potential PET-MAD, first guess at the structure, which DFT may not use (10 atoms): 11 s on 4 vCPUs (AMD EPYC).", "r²SCAN single point, 3 runs (10 atoms): from 6 s (4×4×4 k-mesh) to 9 s (7×7×7 k-mesh) on 4 vCPUs (AMD EPYC), summing to 24 s.", "r²SCAN relaxation (10 atoms, 4×4×4 k-mesh, 5 steps): 7 s on 4 vCPUs (AMD EPYC).", "r²SCAN single point with band energies, 2 runs (10 atoms, 4×4×4 k-mesh): 6 s (bands at 2 k-points) and 9 s (bands at 32 k-points) on 4 vCPUs (AMD EPYC).", "r²SCAN+SOC single point with band energies (10 atoms, 4×4×4 k-mesh, bands at 6 k-points): 13 s on 4 vCPUs (AMD EPYC).", "Together these used 4.7 vCPU-minutes."]}}